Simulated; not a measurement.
{"formula": "Zr5AlSn3", "space_group": "P6_3/mcm", "property": "phonon-limited electrical resistivity", "method": {"name": "Harmonic phonons and their coupling to the electrons by linear response in r²SCAN, without spin–orbit coupling, and then the Boltzmann equation, whose result our own script scales to the converged plasma energy", "program": "dft", "known_error": "In our tests it gave 0.35 to 1.6 times the measured resistivities of 37 compounds, and typically 0.85 times."}, "notes": ["The mesh of phonons stands for a supercell 12 Å wide. The electrons' smearing of 0.4 eV, with which the phonons were calculated, can hide a weak charge-density wave. For the sums over the Fermi surface, the phonons and their coupling were interpolated onto a much denser mesh.", "The resistivity that is given without an axis is the inverse of the conductivity's mean over directions, the mean free path is a mean too, and the plasma energy a root mean square.", "In our tests on 20 superconductors, λ in r²SCAN was typically 1.5 times the value inferred from experiment."], "values": {"resistivity_300K_microohm_cm": 69, "resistivity_by_axis_300K_microohm_cm": {"a": 140, "c": 34}, "resistivity_rise_300K_percent_per_K": 0.36, "resistivity_77K_microohm_cm": 12, "resistivity_of_8nm_wire_along_best_of_three_axes_300K_microohm_cm": 41, "current_weighted_mean_free_path_300K_nm": 3.4, "drude_lifetime_300K_fs": 9.2, "electronic_thermal_conductivity_by_wiedemann_franz_300K_W_per_m_K": 11, "plasma_energy_eV": 2.8, "plasma_energy_by_axis_eV": {"a": 1.9, "c": 4.0}, "root_mean_square_fermi_speed_1e6_m_per_s": 0.31, "states_of_both_spins_at_fermi_level_per_eV_per_atom": 0.67, "electron_phonon_coupling_lambda": 0.48, "transport_electron_phonon_coupling": 0.49, "phonon_energy_below_which_half_of_the_transport_coupling_lies_meV": 15, "phonon_energy_below_which_half_of_the_resistivity_at_77K_lies_meV": 11}, "structure": {"cell": {"a": 8.712, "c": 5.895}, "sites": [["Zr", "4d", "1/3", "2/3", 0], ["Zr", "6g", 0.2692, 0, 0.25], ["Al", "2b", 0, 0, 0], ["Sn", "6g", 0.6141, 0, 0.25]], "relaxed_in": "r²SCAN", "starting_structure": "a measured one from the Crystallography Open Database"}, "ground_state": {"method": "r²SCAN", "program": "dft", "energy_above_hull_meV_per_atom": 0, "magnetic_order": "none"}, "notes_on_the_results": {"notes": ["In μΩ cm, the resistivity is 1207 times the transport coupling, λ_tr, over the square of the plasma energy in eV, times 0.96 for how fully 300 K excites the phonons, and times 0.94 for the rest: the current favours the states that scatter least, and the bands change within kT of the Fermi level. The rise with temperature and the value at 77 K are by Ziman's formula, which at 77 K lay 10 to 80% above the full Boltzmann equation in our tests.", "The wire is a square one along c, the best of three directions at right angles, whose walls scatter every electron diffusely. Wires in other directions may differ: in our two tests on cubic metals, they gave up to 7% more in NiAl, and about twice as much in ReO₃.", "The mean free path isn't scaled to the converged plasma energy, and its convergence with the mesh for the Fermi surface wasn't checked. With an eighth of the points on the mesh for the Fermi surface, the resistivity comes out within 1%, and the wire's differs by under 1%. The density of states on the mesh for the Fermi surface is 3% above the converged one, so λ is probably about as much too high. The figure that is given for the states at the Fermi level is the converged one, and not the mesh's. The phonons' own mesh wasn't refined."]}, "run_times": {"this_property": ["r²SCAN single point (18 atoms, 36 k-points): 13 s on 4 vCPUs (Intel Xeon).", "r²SCAN single point (18 atoms, 324 k-points): 11 s on 16 vCPUs (AMD EPYC).", "r²SCAN relaxation (18 atoms, 175 k-points, 2 steps): 9 s on 16 vCPUs (AMD EPYC).", "r²SCAN DFPT electron–phonon coupling with its ground state, Boltzmann resistivity and Eliashberg equations (18 atoms, 6×6×6 k-mesh, 2×2×2 q-mesh, 14×14×14 fine k- and q-mesh): 24 min on 60 vCPUs (Intel Xeon).", "Together these used 24 vCPU-hours."]}}